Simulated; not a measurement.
{"formula": "MgSb3", "space_group": "Pmm2", "property": "Mössbauer parameters", "of": {"nucleus": "121Sb"}, "method": {"name": "r²SCAN+rVV10", "program": "dft", "known_error": "In our tests its isomer shifts missed 16 measured ones by 0.5 mm/s on average, and its quadrupole couplings missed 83 measured ones of various elements, three of them Sb's, by 10% in the median."}, "notes": ["The parameters are for atoms at rest. Velocities are for the γ ray of 37.13 keV. The coupling is eQVzz, for the ground level's tabulated quadrupole moment Q of −543 mb (Stone, IAEA, INDC(NDS)-0833, 2021). A site's number counts its element's sites in the structure's order.", "The isomer shift is against InSb, from the density at the nucleus by a straight line that is fitted to the measured shifts of 16 sites. In our tests that line put InSb itself at +0.47 mm/s, and not at zero. How well it ranks similar crystals hasn't been tested.", "Spin–orbit coupling is left out, which can move the gradients at and beside Sb. In our tests it moved some heavy elements' by next to nothing, and Bi's in Bi₂Se₃ by over half."], "caution": "Some of these results are doubtful; see the notes after them.", "values": {"sites": {"Sb1": {"isomer_shift_mm_per_s": -1.42, "quadrupole_coupling_mm_per_s": 16.97, "Vzz_1e21_V_per_m2": -38.7, "asymmetry": 0.03, "Vzz_axis": "along b (towards a neighbouring Mg)"}, "Sb2": {"isomer_shift_mm_per_s": -1.31, "quadrupole_coupling_mm_per_s": 14.41, "Vzz_1e21_V_per_m2": -32.9, "asymmetry": 0.73, "Vzz_axis": "along c"}, "Sb3": {"isomer_shift_mm_per_s": -2.28, "quadrupole_coupling_mm_per_s": -1.87, "Vzz_1e21_V_per_m2": 4.27, "asymmetry": 0.39, "Vzz_axis": "along b (towards a neighbouring Sb)"}}, "mean_isomer_shift_mm_per_s": -1.67}, "structure": {"cell": {"a": 3.997, "b": 5.958, "c": 4.718}, "sites": [["Mg", "1a", 0, 0, 0], ["Sb", "1b", 0, 0.5, 0.0168], ["Sb", "1c", 0.5, 0, 0.49], ["Sb", "1d", 0.5, 0.5, 0.5926]], "relaxed_in": "r²SCAN+rVV10", "starting_structure": "a calculated one from the Alexandria database"}, "ground_state": {"method": "r²SCAN+rVV10", "program": "dft", "energy_above_hull_meV_per_atom": 108, "magnetic_order": "none"}, "notes_on_the_results": {"notes": ["At Sb3, a coarser mesh of k-points changes the quadrupole coupling by 0.23 mm/s.", "By Löwdin's projections, Sb1's valence shell holds 1.78 s and 3.66 p electrons, of which the p orbital along the axis of Vzz holds 1.63 electrons, and the two across it 1.02 each on average; Sb2's valence shell holds 1.83 s and 3.93 p electrons, of which the p orbital along the axis of Vzz holds 1.63 electrons, and the two across it 1.15 each on average; Sb3's valence shell holds 1.73 s and 3.14 p electrons, of which the p orbital along the axis of Vzz holds 1.04 electrons, and the two across it 1.05 each on average. These counts move charge from anions to cations, so they compare only between sites with like neighbours, and to about 0.03 electron. In our tests such counts followed large changes of a gradient, but not always those of about 10%. In a few test crystals an s electron was worth about −19 mm/s of shift, and a p electron +1."]}, "run_times": {"this_property": ["r²SCAN+rVV10 single point with electric field gradients, 2 runs (4 atoms): 23 s (3,510 k-points) and 50 s (8,840 k-points) on 16 vCPUs (Intel Xeon).", "r²SCAN+rVV10 single point (4 atoms, 1,936 k-points): 24 s on 16 vCPUs (Intel Xeon).", "Together these used 26 vCPU-minutes."]}}